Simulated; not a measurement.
{"formula": "Yb2MgSi2", "space_group": "P4/mbm", "property": "surface energy and work function", "of": {"face": "(1 0 0)", "termination": "half a plane of Mg, with Si at 0.84 Å beneath it as cut"}, "method": {"name": "r²SCAN on a slab", "program": "dft", "known_error": "In our r²SCAN tests on four faces of Fe and Ni, work functions were 0.25 to 1.0 eV too low, and Fe's mean surface energy matched measurement; other magnets' are untested."}, "notes": ["The slab was started in the crystal's magnetic order, and no other was tried at the face.", "Its f electrons can settle in other orbitals than the crystal's, which isn't checked directly. In our tests that moved a metal's surface energy by about 0.1 J/m², and made an oxide's far too high.", "The surface stress is rough: in our test on one face of a metal, it went from 0.8 to 1.9 N/m with the mesh and the thickness.", "The moments are sizes, for each element's outermost atoms, however deep those lie. Each is within a sphere whose radius is about 0.4 of its atom's shortest bond, so a change in that bond at the face changes the value by that alone.", "The cut leaves half of one plane on each side, and a face that ends in a whole plane can have very different values.", "The slab is bare and stoichiometric. A learned potential (PET-OMat) chose its cut and starting positions, from which r²SCAN relaxed it. A reconstruction may have been missed, and no other thickness was tried.", "The values leave out spin–orbit coupling.", "The remaining notes are on the crystal's structure and ground state.", "r²SCAN binds trivalent Yb too weakly, by about 0.6 eV for each Yb atom beyond its usual error, and divalent YbCl₂ by 0.4, in our tests against measurement. It also puts Yb's filled 4f levels too high, which narrows the gap of a compound of divalent Yb or closes it."], "caution": "The crystal's structure or ground state is in some doubt; see the notes after the results.", "values": {"surface_energy_J_per_m2": 1.39, "work_function_eV": 3.77, "tensile_surface_stress_averaged_over_directions_N_per_m": 0.5, "outer_atoms_move_out_from_slab_middle_A": {"Mg": -0.16}, "moment_within_spheres_of_topmost_atoms_μB": {"Yb": 0.23}, "their_moment_within_spheres_in_the_crystal_μB": {"Yb": 0.32}}, "structure": {"cell": {"a": 7.148, "c": 4.251}, "sites": [["Yb", "4g", 0.1761, 0.6761, 0], ["Mg", "2b", 0, 0, 0.5], ["Si", "4h", 0.383, 0.883, 0.5]], "relaxed_in": "r²SCAN", "starting_structure": "a calculated one from the Materials Project", "slab": {"atoms": 40, "thickness_A": 14.3, "surface_cell": {"a": 4.25, "b": 14.3, "gamma": 90.0}}}, "ground_state": {"method": "r²SCAN", "program": "dft", "energy_above_hull_meV_per_atom": 17, "magnetic_order": "antiferromagnetic"}, "notes_on_the_results": {"notes": ["The cut breaks 13.2 Yb–Mg (3.39 Å), 13.2 Yb–Si (3.01 Å), 6.6 Mg–Si (2.86 Å), 3.3 Si–Si (2.37 Å) and 3.3 Yb–Yb (3.56 Å) bonds per nm², for the two new faces together.", "Another cut of this face gives 1.4 J/m², as the mean of its two sides.", "The remaining notes are on the crystal's structure and ground state.", "DFT often gives a metal weak moments that the real one lacks, so this one's may not be real.", "Spin–orbit coupling takes the ground state's density of states at the Fermi level from 1.47 to 2.13 per eV per atom. So large a change may come from a sharp peak, and is then unreliable.", "Spin–orbit coupling takes the ground state's largest spin moment from 0.32 to 0.21 μB."]}, "run_times": {"this_property": ["The learned potential PET-OMat, first guess at the structure, which DFT may not use (10 atoms): 8 s on 4 vCPUs (Intel Xeon).", "The learned potential PET-OMat, screening and relaxations of candidate slabs, 3 runs (at most 96 atoms): from 39 s (1 face) to 1.8 min (12 faces) on 16 vCPUs (AMD EPYC), summing to 3.1 min.", "r²SCAN relaxation in a fixed cell, 5 runs (spin-polarised, cell with vacuum): from 3.7 min (20 atoms, 54 k-points, 5 steps) to 12 min (40 atoms, 27 k-points, 6 steps) on 16 vCPUs (Intel Xeon), summing to 41 min.", "r²SCAN single point, 9 runs (spin-polarised): from 74 s (10 atoms, 1,040 k-points) to 30 min (30 atoms, 78 k-points, cell with vacuum) on 16 vCPUs, summing to 77 min.", "Together these used 32 vCPU-hours.", "These runs were for 5 cuts of its faces together."]}}